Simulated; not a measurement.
{"formula": "KCaAsS4", "space_group": "P2_1/m", "property": "band gap", "method": {"name": "HSE06, without phonons or spin–orbit coupling, but for the values that name the coupling", "program": "dft", "known_error": "In our tests on 150 semiconductors to which it gave 1 to 4 eV, HSE06 missed the measured gap by 0.3 eV on average, and was up to about 1 eV too narrow in ionic ones."}, "notes": ["Coordinates of k are in the reciprocal axes of the conventional cell."], "values": {"band_gap_eV": 3.0, "gap_type": "indirect", "valence_top_at": "Γ", "conduction_bottom_at": "zone-boundary point k = (0.5, 0, 0)", "least_direct_gap_eV": 3.14, "least_direct_gap_at": "zone-boundary point k = (0.5, 0, 0)", "band_gap_with_spin_orbit_eV": 3.0}, "structure": {"cell": {"a": 6.581, "b": 6.675, "c": 8.479, "beta": 107.31}, "sites": [["K", "2e", 0.2386, 0.25, 0.4371], ["Ca", "2e", 0.2664, 0.25, 0.946], ["As", "2e", 0.7157, 0.25, 0.8176], ["S", "2e", 0.9097, 0.25, 0.0728], ["S", "2e", 0.9108, 0.25, 0.6536], ["S", "4f", 0.4991, 0.004, 0.2254]], "relaxed_in": "r²SCAN+rVV10", "starting_structure": "a calculated one from the Open Quantum Materials Database"}, "ground_state": {"method": "r²SCAN+rVV10", "program": "dft", "energy_above_hull_meV_per_atom": 0, "band_gap_eV": 2.26, "magnetic_order": "none"}, "notes_on_the_results": {"notes": ["Spin–orbit coupling doesn't change the gap in r²SCAN on this structure, and so is taken not to change HSE06's."]}, "run_times": {"this_property": ["HSE06 single point with band energies (14 atoms, 24 k-points, bands at 4 k-points): 17 s on 16 vCPUs (Intel Xeon).", "r²SCAN single point (14 atoms, 24 k-points): 8 s on 4 vCPUs (Intel Xeon).", "r²SCAN single point (14 atoms, 120 k-points): 9 s on 16 vCPUs (Intel Xeon).", "r²SCAN single point with band energies (14 atoms, 24 k-points, bands at 87 k-points): 8 s on 16 vCPUs (AMD EPYC).", "r²SCAN single point with band energies (14 atoms, 24 k-points, bands at 22 k-points): 20 s on 4 vCPUs (Intel Xeon).", "r²SCAN+SOC single point with band energies (14 atoms, 24 k-points, with a search for the band edges over many further k-points): 19 s on 16 vCPUs (Intel Xeon).", "Together these used 16 vCPU-minutes.", "Of these, the runs added for a study of the band edges with spin–orbit coupling (methods run: r²SCAN, r²SCAN+SOC) used 11 vCPU-minutes.", "A calculation may also rest on runs that weren't added for it."]}}